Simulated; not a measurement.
{"formula": "Li2TiF6", "space_group": "P4_2/mnm", "property": "surface energy and band edges", "of": {"face": "(1 0 1)", "termination": "LiF, with F at 0.23 Å beneath it as cut"}, "method": {"name": "r²SCAN on a slab, with HSE06 for the band edges that are marked so", "program": "dft", "known_error": "In our tests on ten faces, ionisation energies were on average 0.4 eV off in HSE06 and 0.8 in r²SCAN, and up to 1.1 and 1.7 too low (MgO), and seven faces' affinities 0.3 and 0.4 eV off on average, and up to 0.9 and 1.2; the surface energy is untested."}, "notes": ["The cut breaks 17.3 Li–F (2.00 Å) bonds per nm², for the two new faces together.", "The slab is bare and stoichiometric. A learned potential (PET-OMat) chose its cut and starting positions, from which r²SCAN relaxed it, with its middle held. A reconstruction may have been missed.", "The remaining notes are on the crystal's structure and ground state.", "The gap of a halide in r²SCAN is typically 25 to 35% too narrow, by our tests."], "values": {"surface_energy_J_per_m2": 0.33, "ionisation_energy_eV": 9.32, "electron_affinity_eV": 4.22, "ionisation_energy_hse06_eV": 10.48, "electron_affinity_hse06_eV": 3.69, "gap_at_face_eV": 5.11, "tensile_surface_stress_averaged_over_directions_N_per_m": -0.2, "outer_atoms_move_out_from_slab_middle_A": {"Li": -0.33, "F": -0.01}}, "structure": {"cell": {"a": 4.623, "c": 8.876}, "sites": [["Li", "4e", 0, 0, 0.3384], ["Ti", "2a", 0, 0, 0], ["F", "4f", 0.2874, 0.2874, 0], ["F", "8j", 0.3056, 0.3056, 0.3452]], "relaxed_in": "r²SCAN", "starting_structure": "a measured one from the Crystallography Open Database", "slab": {"atoms": 90, "thickness_A": 20.5, "surface_cell": {"a": 4.62, "b": 10.01, "gamma": 90.0}}}, "ground_state": {"method": "r²SCAN", "program": "dft", "energy_above_hull_meV_per_atom": 0, "magnetic_order": "none"}, "run_times": {"this_property": ["The learned potential PET-OMat, first guess at the structure, which DFT may not use (18 atoms): 15 s on 4 vCPUs (AMD EPYC).", "The learned potential PET-OMat, screening and relaxations of candidate slabs, 3 runs (at most 128 atoms): from 84 s (1 face) to 11 min (13 faces) on 16 vCPUs (AMD EPYC), summing to 16 min.", "r²SCAN relaxation in a fixed cell, 6 runs (cell with vacuum): from 9 s (36 atoms, 16 k-points, 5 steps) to 31 s (90 atoms, 8 k-points, 3 steps) on 16 vCPUs (AMD EPYC), summing to 2.2 min.", "r²SCAN single point, 5 runs (cell with vacuum): from 11 s (54 atoms, 25 k-points) to 31 s (108 atoms, 12 k-points) on 16 vCPUs (AMD EPYC), summing to 1.8 min.", "r²SCAN single point, 7 runs: from 5 s (18 atoms, 75 k-points) to 33 s (72 atoms, 4 k-points, cell with vacuum) on 4 vCPUs (AMD EPYC), summing to 1.9 min.", "r²SCAN single point with band energies, 3 runs (cell with vacuum): from 40 s (54 atoms, 25 k-points, bands at 17 k-points) to 62 s (108 atoms, 12 k-points, bands at 16 k-points) on 16 vCPUs (AMD EPYC), summing to 2.5 min.", "r²SCAN single point with band energies, 2 runs (18 atoms, bands at 1 k-point): 6 s (32 k-points) and 6 s (75 k-points) on 4 vCPUs (AMD EPYC).", "HSE06 single point with band energies (18 atoms, 32 k-points, bands at 1 k-point): 12 s on 16 vCPUs (AMD EPYC).", "HSE06 single point, 3 runs (cell with vacuum): from 25 s (36 atoms, 9 k-points) to 57 s (72 atoms, 4 k-points) on 16 vCPUs (AMD EPYC), summing to 2.1 min.", "Together these used 6.7 vCPU-hours.", "These runs were for 3 cuts of its faces together."]}}